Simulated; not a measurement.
{"material": "amorphous SiO₂/largely crystalline HfO₂ with an oxide layer of 50% Ca and 50% Mg", "family": "dipole layers between amorphous silica and largely crystalline hafnia", "design": {"dopant": "Mg", "codopant": "Ca", "share": 50}, "added_cations_1e14_per_cm2": {"Ca": 3.63, "Mg": 3.63}, "method": "Learned potentials made this structure. NEP89 quenched the two films, and PET-MAD relaxed them, and then, with every mass set to 25 u, melted the middle of the stack at 5000 K, held it at 3200 K for 4.5 ps, cooled it to 1400 K in 9 ps and then to 100 K, and relaxed it. r²SCAN at 500 eV (PAW, Γ point, dipole correction) then relaxed it for up to 12 steps, towards 0.12 eV/Å. Atoms tagged 0 stayed where the potentials put them, and those tagged 2 moved as one body. The undoped stacks' and crystalline oxides' values were calculated beforehand in the DFT code, with the same PAW files. A threshold shift is the vacuum step of a blank, which is the same stack with a layer of HfO₂, less this stack's.", "check_against_measurements": "This method missed its check: for six elements, differences between mean shifts were 0.32 V off, where 0.25 was allowed and predicting no change gives 0.44. That supports a large change's direction, and not its size. The other quantities are unchecked. No measured shift was compared for Ca.", "limits": "There is no silicon channel, gate metal or fixed charge, and the layer was put at the interface by hand. The potentials have no explicit long-range electrostatics. PET-MAD's energies favour large dipoles more than r²SCAN's do, so it probably exaggerates differences between layers. The slab's free faces can set its gap. The melt's height is fixed by an assumed volume for each oxide, which the added thickness mostly repeats.", "note": "This is one small glass. Its step scatters from glass to glass by 0.6 to 1.2 V, depending on the layer, so only the mean of many is a prediction. A state's shares are as the DFT code divides it among the atoms, and another division would give other shares.", "zero_of_the_shifts": "The blank only adds HfO₂ to HfO₂, which should shift nothing, yet its vacuum step lies 0.26 ± 0.05 V from that of the stack with no layer, for an unknown cause. So the zero of these shifts is unsure by about that much, and those from the blank were mostly more negative than the measured ones.", "threshold_shift_of_all_cells_V": {"mean": -0.598, "standard_error": 0.076, "cells": 128, "mean_from_the_stack_with_no_layer": -0.333}, "r2SCAN": {"vacuum_step_hafnia_less_silica_eV": -0.951, "slab_gap_eV": 3.38, "highest_filled_state_shares": {"O": 0.95, "Si": 0.03, "Hf": 0.0, "Mg": 0.0, "Ca": 0.01}, "lowest_empty_state_shares": {"O": 0.43, "Si": 0.0, "Hf": 0.56, "Mg": 0.0, "Ca": 0.0}, "threshold_shift_V": 0.496, "largest_force_left_eV_per_angstrom": 0.307, "dopants": {"Ca": {"effective_coordination_number": 4.75, "oxygen_bond_angstrom": 2.332, "share_of_its_oxygens_on_Si": 0.79, "share_of_its_oxygens_on_Hf": 0.32}, "Mg": {"effective_coordination_number": 4.23, "oxygen_bond_angstrom": 2.038, "share_of_its_oxygens_on_Si": 0.78, "share_of_its_oxygens_on_Hf": 0.39}}, "Si_O_Si_bridges": 37, "oxygens_on_one_Si": 22, "O_O_bonds": 0}, "structure_from_the_learned_potentials": {"cell_angstrom": [10.5, 10.5, 29.0], "elements": "O O Si Si Si O O O Si O O Si O O Si O Si O Si Si O O O O O Si O Si O O O O Si O Si Si O O Si O O O O Si O O O O O O Si O O Si O O O O O O Si O Si O Si Si O O O Si Si O O O O O O O Hf O O Hf O Hf O Hf Hf O Hf O Hf Hf O O Hf O O O Hf O O O O O O Hf O O Hf O O Hf O O Hf O Hf O Hf O Hf Hf Hf O Hf O Hf O O O Hf O O O O O O O O O Hf O O Hf O O O Mg O O Mg O Mg O O Ca Ca Mg Ca Ca", "tags": "1110001110011001101110100001111000000010001001111010111100111110101110002211112111212211122112112221222112211121111121111221221112121211221111121111111111111111", "positions_angstrom": [[6.358, 0.37, 11.084], [9.039, 9.088, 11.216], [0.235, 5.546, 11.164], [5.177, 0.056, 7.141], [10.236, 8.836, 7.527], [8.065, 0.122, 8.84], [2.052, 2.628, 13.634], [3.645, 0.733, 10.303], [9.044, 1.67, 17.426], [1.141, 4.42, 7.921], [4.697, 5.555, 5.961], [9.356, 3.314, 12.521], [1.123, 8.56, 11.504], [2.021, 5.082, 5.556], [1.091, 3.98, 6.354], [4.511, 9.036, 11.14], [1.332, 1.683, 12.577], [6.965, 6.523, 7.104], [0.077, 9.424, 10.624], [4.801, 4.984, 9.868], [0.936, 6.06, 9.765], [5.476, 10.496, 8.704], [8.113, 6.845, 9.528], [4.266, 1.364, 6.742], [8.49, 2.088, 7.112], [3.159, 6.142, 6.086], [2.283, 10.496, 5.771], [6.691, 0.772, 9.491], [7.822, 2.96, 12.238], [10.217, 1.914, 12.599], [4.963, 6.423, 10.572], [9.384, 10.019, 6.731], [2.674, 8.983, 6.284], [4.204, 9.258, 6.862], [2.622, 1.268, 6.754], [8.585, 3.684, 6.768], [8.774, 4.814, 7.948], [2.877, 6.382, 7.674], [2.147, 1.13, 9.953], [6.706, 0.15, 6.535], [2.934, 7.616, 5.402], [1.292, 8.655, 7.116], [1.281, 5.473, 12.344], [8.154, 0.487, 7.262], [1.854, 2.555, 6.176], [0.683, 8.228, 14.039], [3.179, 4.697, 9.63], [4.487, 0.945, 12.729], [5.262, 3.889, 10.959], [9.471, 7.399, 7.334], [4.872, 5.287, 14.529], [7.084, 4.106, 6.177], [10.127, 8.868, 16.436], [9.808, 8.558, 14.889], [6.784, 2.303, 9.247], [9.835, 4.141, 11.09], [10.009, 3.853, 5.921], [5.543, 4.683, 8.324], [0.81, 0.352, 10.478], [9.559, 6.598, 11.628], [8.396, 7.53, 11.002], [7.09, 7.677, 11.892], [1.727, 8.985, 12.992], [2.164, 1.002, 8.314], [4.692, 0.094, 11.347], [2.068, 5.464, 8.737], [9.679, 4.18, 13.819], [1.922, 2.322, 11.096], [4.166, 5.1, 16.0], [8.352, 6.4, 7.967], [6.032, 5.204, 6.851], [10.206, 9.215, 9.108], [9.438, 3.335, 21.953], [1.932, 10.196, 21.334], [10.334, 1.804, 20.253], [9.701, 3.083, 18.002], [3.225, 8.594, 13.318], [5.254, 7.555, 18.066], [3.375, 8.596, 21.783], [9.092, 7.041, 14.885], [7.284, 4.858, 19.519], [4.75, 0.01, 14.607], [10.017, 8.68, 23.598], [5.833, 3.682, 20.43], [1.963, 1.601, 23.259], [3.144, 1.56, 21.596], [4.959, 7.597, 12.399], [5.081, 5.708, 20.647], [8.916, 5.002, 18.189], [4.192, 3.378, 21.749], [8.749, 1.417, 21.748], [0.778, 0.083, 19.594], [1.32, 5.129, 15.391], [6.873, 4.752, 22.493], [6.015, 10.306, 20.595], [2.955, 8.249, 19.861], [9.829, 7.03, 21.712], [7.275, 7.743, 23.524], [6.0, 6.616, 22.572], [2.19, 10.437, 18.095], [9.943, 10.171, 21.458], [1.568, 3.552, 21.459], [2.044, 8.648, 23.413], [6.868, 1.901, 20.801], [1.567, 0.122, 13.039], [0.689, 6.922, 23.173], [1.786, 6.811, 21.474], [2.311, 1.801, 19.792], [6.409, 6.973, 19.48], [2.363, 5.097, 19.686], [1.955, 5.027, 23.482], [3.562, 1.615, 18.021], [0.401, 5.584, 17.964], [8.151, 6.971, 18.173], [8.86, 8.957, 18.017], [7.501, 8.912, 16.505], [8.782, 5.239, 21.714], [7.698, 4.983, 16.583], [0.936, 3.509, 19.454], [2.418, 7.179, 17.636], [1.347, 6.934, 19.377], [3.086, 5.172, 21.774], [0.575, 3.384, 23.153], [7.455, 1.59, 17.323], [8.445, 8.539, 22.119], [9.959, 1.419, 23.441], [3.681, 8.826, 17.872], [9.937, 4.92, 20.069], [9.539, 0.375, 18.367], [7.442, 10.333, 22.117], [2.378, 5.22, 16.928], [9.979, 5.21, 23.494], [4.245, 1.512, 16.2], [5.459, 8.387, 21.336], [7.548, 6.906, 21.177], [4.876, 2.951, 18.88], [4.005, 6.763, 22.834], [4.37, 0.02, 22.021], [9.584, 1.405, 15.937], [7.367, 9.062, 19.632], [7.408, 6.907, 15.971], [2.075, 3.241, 17.629], [6.451, 1.115, 14.558], [0.751, 10.269, 23.047], [4.116, 9.313, 16.065], [5.814, 9.107, 13.612], [5.39, 3.817, 14.114], [7.946, 0.279, 15.474], [6.039, 6.439, 14.68], [4.036, 5.931, 13.298], [0.193, 5.88, 14.001], [4.701, 0.04, 19.032], [6.083, 2.426, 12.933], [0.08, 8.575, 19.238], [8.85, 9.612, 14.13], [6.06, 2.957, 16.193], [0.555, 2.967, 15.254], [7.504, 9.545, 12.687], [7.506, 3.979, 10.245], [3.152, 4.104, 12.24]]}, "structure_after_r2SCAN": {"cell_angstrom": [10.5, 10.5, 29.0], "elements": "O O Si Si Si O O O Si O O Si O O Si O Si O Si Si O O O O O Si O Si O O O O Si O Si Si O O Si O O O O Si O O O O O O Si O O Si O O O O O O Si O Si O Si Si O O O Si Si O O O O O O O Hf O O Hf O Hf O Hf Hf O Hf O Hf Hf O O Hf O O O Hf O O O O O O Hf O O Hf O O Hf O O Hf O Hf O Hf O Hf Hf Hf O Hf O Hf O O O Hf O O O O O O O O O Hf O O Hf O O O Mg O O Mg O Mg O O Ca Ca Mg Ca Ca", "tags": "1110001110011001101110100001111000000010001001111010111100111110101110002211112111212211122112112221222112211121111121111221221112121211221111121111111111111111", "positions_angstrom": [[6.246, 0.729, 11.001], [9.008, 9.032, 11.213], [0.376, 5.538, 11.136], [5.177, 0.056, 7.141], [10.236, 8.836, 7.527], [8.065, 0.122, 8.84], [2.319, 2.493, 13.626], [3.42, 0.118, 10.367], [9.416, 1.608, 17.312], [1.141, 4.42, 7.921], [4.697, 5.555, 5.961], [9.574, 3.282, 12.439], [1.113, 8.558, 11.373], [2.021, 5.082, 5.556], [1.091, 3.98, 6.354], [5.153, 8.954, 11.083], [1.562, 1.563, 12.58], [6.965, 6.523, 7.104], [0.018, 9.454, 10.616], [4.827, 4.9, 9.85], [0.973, 6.121, 9.73], [5.476, 10.496, 8.704], [8.148, 6.783, 9.546], [4.266, 1.364, 6.742], [8.49, 2.088, 7.112], [3.159, 6.142, 6.086], [2.283, 10.496, 5.771], [6.686, 0.877, 9.414], [8.061, 2.908, 12.076], [10.466, 1.914, 12.623], [5.054, 6.309, 10.585], [9.384, 10.019, 6.731], [2.674, 8.983, 6.284], [4.204, 9.258, 6.862], [2.622, 1.268, 6.754], [8.585, 3.684, 6.768], [8.774, 4.814, 7.948], [2.877, 6.382, 7.674], [2.136, 0.961, 9.952], [6.706, 0.15, 6.535], [2.934, 7.616, 5.402], [1.292, 8.655, 7.116], [1.457, 5.464, 12.282], [8.154, 0.487, 7.262], [1.854, 2.555, 6.176], [0.888, 8.055, 13.917], [3.187, 4.689, 9.631], [4.484, 0.731, 12.699], [5.305, 3.76, 10.892], [9.471, 7.399, 7.334], [5.213, 5.128, 14.436], [7.084, 4.106, 6.177], [10.549, 8.814, 16.33], [10.068, 8.446, 14.84], [6.838, 2.381, 9.05], [10.058, 4.099, 11.018], [10.009, 3.853, 5.921], [5.543, 4.683, 8.324], [0.676, 0.423, 10.476], [9.689, 6.551, 11.615], [8.479, 7.426, 11.025], [7.258, 7.428, 12.021], [1.835, 8.861, 12.818], [2.164, 1.002, 8.314], [4.753, -0.04, 11.274], [2.068, 5.464, 8.737], [9.86, 4.172, 13.737], [2.178, 2.158, 11.092], [4.572, 4.884, 15.934], [8.352, 6.4, 7.967], [6.032, 5.204, 6.851], [10.206, 9.215, 9.108], [9.872, 3.273, 21.793], [2.366, 10.134, 21.174], [10.77, 1.751, 20.101], [10.092, 3.036, 17.824], [3.324, 8.356, 12.904], [5.847, 7.432, 17.718], [3.808, 8.534, 21.623], [9.302, 6.976, 14.941], [7.737, 4.792, 19.422], [5.044, 0.032, 14.529], [10.45, 8.617, 23.438], [6.27, 3.616, 20.287], [2.396, 1.539, 23.099], [3.577, 1.497, 21.436], [5.122, 7.46, 12.374], [5.508, 5.658, 20.484], [9.319, 4.971, 18.047], [4.626, 3.316, 21.589], [9.183, 1.354, 21.588], [1.206, 0.018, 19.448], [1.658, 5.054, 15.247], [7.307, 4.69, 22.333], [6.451, 10.264, 20.446], [3.443, 8.152, 19.702], [10.262, 6.967, 21.552], [7.709, 7.68, 23.364], [6.434, 6.554, 22.412], [2.647, 10.324, 17.988], [10.377, 10.108, 21.298], [2.001, 3.489, 21.299], [2.477, 8.585, 23.253], [7.285, 1.838, 20.642], [1.703, -0.014, 13.003], [1.123, 6.86, 23.013], [2.22, 6.749, 21.314], [2.738, 1.732, 19.646], [6.822, 6.933, 19.355], [2.788, 5.028, 19.531], [2.389, 4.964, 23.322], [3.971, 1.534, 17.891], [0.824, 5.528, 17.818], [8.597, 6.933, 18.104], [9.3, 8.892, 17.894], [7.9, 8.933, 16.446], [9.216, 5.177, 21.554], [7.943, 4.968, 16.565], [1.348, 3.448, 19.306], [2.911, 7.069, 17.489], [1.806, 6.871, 19.214], [3.52, 5.11, 21.614], [1.008, 3.322, 22.993], [7.828, 1.566, 17.204], [8.879, 8.477, 21.959], [10.392, 1.357, 23.281], [4.139, 8.73, 17.712], [10.359, 4.848, 19.907], [9.919, 0.327, 18.263], [7.876, 10.27, 21.957], [2.744, 5.114, 16.767], [10.413, 5.148, 23.334], [4.672, 1.478, 16.083], [5.893, 8.325, 21.176], [7.981, 6.849, 21.018], [5.293, 2.866, 18.758], [4.438, 6.7, 22.674], [4.804, -0.042, 21.861], [9.943, 1.304, 15.826], [7.775, 8.998, 19.514], [7.538, 6.898, 16.013], [2.47, 3.15, 17.49], [6.807, 0.983, 14.328], [1.184, 10.207, 22.887], [4.33, 9.265, 15.907], [5.956, 8.948, 13.683], [5.766, 3.69, 13.973], [8.28, 0.247, 15.374], [6.327, 6.322, 14.6], [4.253, 5.763, 13.309], [0.409, 5.855, 13.968], [5.153, -0.06, 18.851], [6.303, 2.317, 12.651], [0.546, 8.517, 19.106], [9.14, 9.513, 14.07], [6.45, 2.962, 16.083], [0.77, 2.947, 15.14], [7.657, 9.296, 12.841], [7.62, 3.989, 10.168], [3.26, 4.053, 12.225]]}, "run_times": ["melt and quench of 2 cells with the learned potential PET-MAD, 64 runs (160 atoms): 2,110 to 10,808 s each on 4 vCPUs (AMD EPYC, Intel Xeon).", "r²SCAN relaxation, 128 runs (160 atoms): 82 to 822 s each on 16 vCPUs (AMD EPYC, Intel Xeon).", "HSE06 single point, 4 runs (160 atoms): 378 to 899 s each on 16 vCPUs (AMD EPYC, Intel Xeon)."]}